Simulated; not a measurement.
{"formula": "MnHfF6", "space_group": "Fm-3m", "property": "band gap", "method": {"name": "HSE06, without phonons or spin–orbit coupling, but for the values that name the coupling", "program": "dft", "known_error": "We have no test on such salts of divalent manganese, and in our tests on ten ionic halides without moments, to which it gave 4 to 6 eV, HSE06 was 1.1 to 2.6 eV narrower than the measured band gap."}, "notes": ["Whether the gap is direct is judged in the zone of the magnetic cell, which is twice as large as the crystal's primitive cell and folds its bands.", "Excitations within a partly filled d shell can absorb light far below this gap.", "That is with the moments along c, and is only an estimate, since a magnet's band edges may be other states in the two methods.", "The remaining notes are on the crystal's structure and ground state.", "r²SCAN+U can choose the wrong magnetic order, or give one to a crystal that really has none."], "structure": {"cell": {"a": 8.224}, "sites": [["Mn", "4a", 0, 0, 0], ["Hf", "4b", 0.5, 0.5, 0.5], ["F", "24e", 0.2567, 0, 0]], "relaxed_in": "r²SCAN+U (U = 1.7 eV on Mn)", "starting_structure": "a calculated one from the Materials Project"}, "values": {"band_gap_eV": 6.19, "gap_type": "indirect, but nearly direct", "least_direct_gap_eV": 6.22, "band_gap_with_spin_orbit_eV": 6.19, "sizes_of_the_largest_moments_within_atomic_spheres_μB": {"Mn": 4.29}}, "ground_state": {"method": "r²SCAN+U", "program": "dft", "energy_above_hull_meV_per_atom": 0, "band_gap_eV": 5.16, "band_gap_with_spin_orbit_eV": 5.15, "magnetic_order": "antiferromagnetic"}, "notes_on_the_results": {"notes": ["Spin–orbit coupling doesn't change the gap in r²SCAN+U on this structure, and so is taken not to change HSE06's."]}, "run_times": {"this_property": ["HSE06 single point with band energies (16 atoms, 25 k-points, bands at 3 k-points, spin-polarised): 30 s on 16 vCPUs (AMD EPYC)."]}}